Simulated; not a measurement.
{"formula": "Bi2MgS4", "space_group": "Fd-3m", "property": "orbital make-up of the electronic states", "method": {"name": "r²SCAN+rVV10, with Löwdin's projections of the states", "program": "our DFT code", "known_error": "In our tests on 61 crystals, our DFT code and VASP agreed within 0.05 eV on a centre and 1 point on a share nine times in ten, but another choice of orbitals often changes a share by 10 to 60% of itself, and typically moves a centre by 0.1 eV, or by 0.3 for an early metal's d and 0.7 for a metal's p."}, "notes": ["Our DFT code projects the states on free atoms' orbitals, made orthogonal by Löwdin's method, and our own script averages over energy, so counts and shares are approximate.", "A shell's centre is the mean energy of the middle 80% of its filled states, over all its element's atoms, and its marks are the means around their 10% and 90% points. Its count includes its share of the bonds, so a formally empty shell has one too.", "Energies are from the valence-band top, and states are counted down to −17 eV. A shell may have gaps between its marks, so its centre is a mean and needn't be a level. Weight in a distant band can pull a mark far out, and the centre too.", "The shares of the highest filled and the lowest empty state are means over any states that are degenerate with them. Those within 0.3 eV can differ, since a flatter band nearby can outweigh that state.", "The rest of the states lies in shells that aren't named, such as most elements' outer s, or in no orbital, as between the atoms. At the lowest empty state it is so large that the named shells are a poor description. Most metals' empty p shells aren't projected on, so their neighbours' counts and shares take in part of that weight.", "These states are calculated without spin–orbit coupling, which would split Bi 6p.", "The remaining notes are on the crystal's structure and ground state.", "Without spin–orbit coupling, the gap in r²SCAN+rVV10 of a compound of Pb, Bi or Po can be far wider than the real one, as it is in PbTe and Bi₂Te₃.", "With spin–orbit coupling a gap in r²SCAN+rVV10 is usually too narrow, so it needn't be nearer the real one than the gap without."], "caution": "The crystal's structure or ground state is in some doubt; see the notes after the results.", "structure": {"origin_choice": 2, "cell": {"a": 11.312}, "sites": [["Bi", "16c", 0, 0, 0], ["Mg", "8b", 0.375, 0.375, 0.375], ["S", "32e", 0.2484, 0.2484, 0.2484]], "relaxed_in": "r²SCAN+rVV10", "starting_structure": "a calculated one, made by putting other elements into a structure from the Materials Project or the Crystallography Open Database and relaxing it with the learned potential PET-OMat"}, "values": {"filled_shells": {"Bi 6s": {"electrons_per_atom": 2.0, "centre_eV": -9.7, "lower_mark_eV": -13.5, "upper_mark_eV": -1.9}, "Bi 6p": {"electrons_per_atom": 2.1, "centre_eV": null, "lower_mark_eV": null, "upper_mark_eV": -2.1}, "S 3p": {"electrons_per_atom": 4.9, "centre_eV": -2.21, "lower_mark_eV": -4.5, "upper_mark_eV": -0.5}}, "shares_within_0.3_eV_of_the_valence_band_top_percent": {"S 3p": 84, "Bi 6s": 13, "Bi 6p": 1, "the rest": 2}, "shares_within_0.3_eV_of_the_conduction_band_bottom_percent": {"Bi 6p": 55, "S 3p": 10, "the rest": 35}, "shares_of_the_highest_filled_state_percent": {"S 3p": 86, "Bi 6s": 13, "the rest": 1}, "shares_of_the_lowest_empty_state_percent": {"Bi 6p": 38, "S 3p": 9, "the rest": 53}}, "ground_state": {"method": "r²SCAN+rVV10", "program": "our DFT code", "energy_above_hull_meV_per_atom": 63, "magnetic_order": "none"}, "notes_on_the_results": {"notes": ["Part of Bi 6p lies far down, among the s bands, which pull its lower mark down to −12.4 eV, and can pull its centre too, which comes out at −4.47 eV, so neither is given as a value.", "The remaining notes are on the crystal's structure and ground state.", "Another structure of this formula, one from OQMD in space group C2/m, lies 63 meV per atom below the crystal."]}, "run_times": {"this_property": ["Our DFT code, r²SCAN+rVV10 single point with density of states (14 atoms, 4×4×4 k-mesh, 9×9×9 k-mesh for the density of states): 13 s on 16 vCPUs (AMD EPYC)."]}}